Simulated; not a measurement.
{"formula": "NdPd2Ge2", "space_group": "I4/mmm", "property": "plasma frequency and Fermi velocity", "method": {"name": "r²SCAN", "program": "Our DFT code and BoltzTraP2 26.3.1", "known_error": "In our tests on 28 metals, its plasma frequencies missed the measured ones by 13% in the median and were mostly too high, most of all in the magnets Fe and FeSn, at 1.7 and 2.6 times the measured."}, "notes": ["BoltzTraP2 interpolated the bands from 525 irreducible k-points. The sums over the Fermi surface are at 300 K, without spin–orbit coupling. The plasma frequency is Drude's, unscreened. All electrons are taken to have one mean free path λ, which isn't calculated. Correlations that make electrons heavier are left out.", "The remaining notes are on the crystal's structure and ground state.", "Nd is calculated as trivalent, with its 4f electrons held in the core, so their moment and levels are left out. Its PAW file is pslibrary's, regenerated with an added f projector that was set by agreement with VASP."], "caution": "The crystal's structure or ground state is in some doubt; see the notes after the results.", "values": {"plasma_frequency_eV": 5.45, "rms_fermi_velocity_1e5_m_per_s": 6.84, "resistivity_times_mean_free_path_1e-16_ohm_m2": 11.9, "lowest_plasma_frequency_eV": 4.65, "highest_plasma_frequency_eV": 6.76, "resistivity_times_mean_free_path_along_best_axis_1e-16_ohm_m2": 8.3, "resistivity_times_mean_free_path_along_worst_axis_1e-16_ohm_m2": 15.3}, "structure": {"cell": {"a": 4.311, "c": 10.154}, "sites": [["Nd", "2a", 0, 0, 0], ["Pd", "4d", 0, 0.5, 0.25], ["Ge", "4e", 0, 0, 0.3781]], "relaxed_in": "r²SCAN", "starting_structure": "a calculated one from the Materials Project"}, "ground_state": {"method": "r²SCAN", "program": "our DFT code", "energy_above_hull_meV_per_atom": 0, "magnetic_order_without_4f_moments": "none"}, "notes_on_the_results": {"notes": ["The plasma frequency is 4.65 eV in the ab plane and 6.76 along c, with a root mean square of 5.45. On their own k-mesh, these sums have 0.46 states per eV and atom at the Fermi level.", "The resistivity times λ is 15.3 × 10⁻¹⁶ Ω m² in the ab plane and 8.30 along c, with a harmonic mean of 11.9.", "The remaining notes are on the crystal's structure and ground state.", "Learned potentials relaxed some other structures of this formula and put them higher, and DFT didn't calculate them, so one may still be lower."]}, "run_times": {"this_property": ["Our DFT code, r²SCAN single point with band energies, 4 runs (5 atoms, 512 k-points): from 14 s (bands at 180 k-points) to 26 s (bands at 320 k-points) on 4 vCPUs, summing to 76 s.", "Our DFT code, r²SCAN single point with band energies (5 atoms, 512 k-points, bands at 525 k-points): 11 s on 16 vCPUs (AMD EPYC).", "BoltzTraP2, band interpolation and Boltzmann transport, 3 runs (5 atoms, 4 bands): from 11 s (180 irreducible k-points) to 12 s (89 irreducible k-points) on 4 vCPUs (AMD EPYC), summing to 34 s.", "Together these used 10 vCPU-minutes."]}}